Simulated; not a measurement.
{"formula": "LaMn3Si2", "space_group": "C2/m", "property": "electric field gradients and quadrupole couplings", "method": {"name": "r²SCAN", "program": "dft", "known_error": "In our tests on 74 crystals, none a known magnet or with a U, 83 quadrupole couplings lay typically 10% from the measured ones, but small ones can be far off, and in four salts with nearly degenerate d orbitals Fe's Mössbauer splittings were mostly 1.6 to 3 times too large."}, "notes": ["The gradients are for atoms at rest. Vzz is the tensor's principal value of largest size. A coupling is the size of eQVzz/h, for the isotope's tabulated quadrupole moment Q (Stone, IAEA, INDC(NDS)-0833, 2021). A site's number counts its element's sites in the structure's order.", "The gradients are those of the magnetic state, whose order, uneven filling of the orbitals or slight distortion can give a site a gradient or an asymmetry that the structure's symmetry forbids. Where it makes a site's atoms differ, the largest is given. An NQR line leaves out the hyperfine field of that order, which would split it.", "The remaining notes are on the crystal's structure and ground state.", "r²SCAN can give a metal moments that are too large, or that the real one lacks, and can choose the wrong order.", "r²SCAN's large moments on Mn made several metals' volumes over 5% too large in our tests."], "caution": "Some of these results are doubtful; see the notes after them.", "structure": {"cell": {"a": 15.463, "b": 4.052, "c": 7.628, "beta": 115}, "sites": [["La", "4i", 0.152, 0, 0.0656], ["Mn", "4i", 0.0369, 0, 0.372], ["Mn", "4i", 0.3176, 0, 0.548], ["Mn", "4i", 0.4127, 0, 0.3383], ["Si", "4i", 0.1906, 0, 0.6747], ["Si", "4i", 0.4792, 0, 0.8274]], "relaxed_in": "r²SCAN", "starting_structure": "a calculated one from the Alexandria database"}, "values": {"sites": {"La": {"Vzz_1e21_V_per_m2": -1.38, "asymmetry": 0.45, "isotope": "139La", "quadrupole_coupling_size_MHz": 6.87, "highest_NQR_line_MHz": 1.44}, "Mn1": {"Vzz_1e21_V_per_m2": 2.4, "asymmetry": 0.34, "Vzz_axis": "at 86° to its shortest bond (to Si)", "isotope": "55Mn", "quadrupole_coupling_size_MHz": 19.1, "highest_NQR_line_MHz": 5.62}, "Mn2": {"Vzz_1e21_V_per_m2": -1.69, "asymmetry": 0.16, "Vzz_axis": "towards a neighbouring Si", "isotope": "55Mn", "quadrupole_coupling_size_MHz": 13.5, "highest_NQR_line_MHz": 4.03}, "Mn3": {"Vzz_1e21_V_per_m2": -3.48, "asymmetry": 0.95, "Vzz_axis": "at 17° to its shortest bond (to Si)", "isotope": "55Mn", "quadrupole_coupling_size_MHz": 27.8, "highest_NQR_line_MHz": 7.41}, "Si1": {"Vzz_1e21_V_per_m2": 0.73, "asymmetry": 0.17}, "Si2": {"Vzz_1e21_V_per_m2": 2.37, "asymmetry": 0.04}}}, "ground_state": {"method": "r²SCAN", "program": "dft", "energy_above_hull_meV_per_atom": 38, "magnetic_order": "antiferromagnetic"}, "notes_on_the_results": {"notes": ["By Löwdin's projections, Mn1's d orbitals hold 5.62 electrons, and dxy + dx²−y² − (dxz + dyz)/2 − dz² is +0.10, with z along the axis of Vzz; Mn2's d orbitals hold 5.61 electrons, and dxy + dx²−y² − (dxz + dyz)/2 − dz² is 0.00, with z along the axis of Vzz; Mn3's d orbitals hold 5.61 electrons, and dxy + dx²−y² − (dxz + dyz)/2 − dz² is −0.10, with z along the axis of Vzz. These counts move charge from anions to cations, so they compare only between sites with like neighbours, and to about 0.03 electron. A positive imbalance makes Vzz more positive, but uneven p orbitals, which aren't counted, often outweigh it.", "At La, Si1 and Si2, a coarser mesh of k-points may change the gradient by up to a quarter, or by 0.04 × 10²¹ V/m² where it is small.", "Where the asymmetry is near 1, Vzz's sign and axis say little."]}, "run_times": {"this_property": ["r²SCAN single point with electric field gradients, 2 runs (12 atoms, spin-polarised): 59 s (432 k-points) and 3.8 min (1,024 k-points) on 16 vCPUs (AMD EPYC).", "r²SCAN single point (12 atoms, 432 k-points, spin-polarised): 2.4 min on 16 vCPUs (AMD EPYC).", "Together these used 1.9 vCPU-hours."]}}